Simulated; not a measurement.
{"formula": "ZrRhPdGa", "space_group": "F-43m", "property": "optical response and colour of a metal", "method": {"name": "r²SCAN", "program": "dft", "known_error": "In our tests on 21 metals, its reflectance near 633 nm missed the measured one by 4 percentage points in the median, but by 19 to 28 in copper, TiN and AuAl₂, and in an earlier test by 38 in VN."}, "notes": ["The spectrum is that of independent particles, without local fields or spin–orbit coupling. The free electrons' damping isn't calculated, but taken as 0.1 eV. The transitions between bands are smeared by 0.1 eV, and their lifetimes, which would smooth peaks and dips, are left out.", "A reflectance is a flat surface's at normal incidence, and the colour is that of its mirror reflection in daylight. They and ε are means over polarisations. The film is free-standing and has that mean ε, and the sunlight is AM1.5G. The sphere is far smaller than the wavelength, and a value for a range is a mean over photon energy. The dip is the lowest clear local minimum from 390 to 750 nm, and its place is only rough.", "The lowest plasmon is taken as the first energy at which ε₁ rises through zero with an ε₂ under 2, or under 5 if that zero is sharp. The strongest peak of energy loss can lie far higher. Over 8 eV ε₁ often grazes zero, so the plasmon can be many eV wide, and another zero could have counted. Its energy hasn't been tested against measurement."], "values": {"unscreened_plasma_energy_of_free_electrons_eV": 4.18, "lowest_plasmon_eV": 13.95, "interband_onset_eV": null, "reflectance_percent": {"450 nm": 43, "550 nm": 40, "633 nm": 38, "650 nm": 38}, "permittivity_at_633_nm": {"ε1": 6.3, "ε2": 11}, "dip_in_reflectance": {"wavelength_nm": 740, "reflectance_percent": 38}, "interband_ε2": {"0.5 eV": 65, "0.75 eV": 37, "1 eV": 36, "1.25 eV": 18, "1.5 eV": 9.5, "2 eV": 11, "3 eV": 20, "5 eV": 13}, "colour_CIELAB": {"L*": 69, "a*": -1, "b*": -4, "C*": 4}, "sunlight_absorbed_by_an_opaque_piece_percent": 48, "daylight_through_a_10_nm_film_percent": 34, "absorption_of_a_small_sphere_in_water_um2_per_um3": {"400 to 700 nm": 11, "700 to 1350 nm": 8.8}, "mean_interband_ε2_from_800_to_2500_nm": 30}, "structure": {"cell": {"a": 6.355}, "sites": [["Zr", "4a", 0, 0, 0], ["Rh", "4c", 0.25, 0.25, 0.25], ["Pd", "4d", 0.75, 0.75, 0.75], ["Ga", "4b", 0.5, 0.5, 0.5]], "relaxed_in": "r²SCAN", "starting_structure": "a calculated one from the Alexandria database"}, "ground_state": {"method": "r²SCAN", "program": "dft", "energy_above_hull_meV_per_atom": 80, "magnetic_order": "none"}, "notes_on_the_results": {"notes": ["The mean ε₁ first rises through zero at 1.58 eV, but with an ε₂ of 9.6 that is too damped to count as a plasmon. The lowest zero that is sharp, or has little loss, is the plasmon at 13.95 eV.", "Up to 8 eV, the mean ε₂ of the transitions between bands has a local peak of 20 at 3.0 eV. It is already over 1 at 0.3 eV, the lowest energy that is looked at, so no onset is given. A clear window, in which it stays under 1 just above the plasmon, is looked for only where the plasmon lies under 5 eV.", "Between 0.5 and 5 eV, a small sphere of it in water absorbs with its most prominent peak at 1.52 eV, where its cross-section for each volume is 16 μm² per μm³ and ε is −2.2 + 9.8i. By 5 eV that cross-section has risen further, to 42. The sphere's plasmon needs ε₁ near −3.5 and a small ε₂."]}, "run_times": {"this_property": ["r²SCAN single point with independent-particle optics (4 atoms, 1,024 k-points, 66 bands, k·p interpolation between the k-points): 31 s on 4 vCPUs (Intel Xeon)."]}}